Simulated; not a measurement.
{"formula": "Y2Cu6Al", "space_group": "P-3m1", "property": "orbital make-up of the electronic states", "method": {"name": "r²SCAN, with Löwdin's projections of the states", "program": "our DFT code", "known_error": "In our tests on 61 crystals, our DFT code and VASP agreed within 0.05 eV on a centre and 1 point on a share nine times in ten, but another choice of orbitals often changes a share by 10 to 60% of itself, and typically moves a centre by 0.1 eV, or by 0.3 for an early metal's d and 0.7 for a metal's p."}, "notes": ["Our DFT code projects the states on free atoms' orbitals, made orthogonal by Löwdin's method, and our own script averages over energy, so counts and shares are approximate.", "A shell's centre is the mean energy of the middle 80% of its filled states, over all its element's atoms, and its marks are the means around their 10% and 90% points. Its count includes its share of the bonds, so a formally empty shell has one too.", "Energies are from the Fermi level, and states are counted down to −12 eV, or −17 for Y 4d and Al 3p. A shell may have gaps between its marks, so its centre is a mean and needn't be a level. Weight in a distant band can pull a mark far out, and the centre too.", "Densities of states are of both spins, and are converged to about 5%, except beside narrow peaks and in dips. Those at the Fermi level are averaged over about 0.1 eV, so beside a steep edge they take in its tail.", "The rest of the states lies in shells that aren't named, such as most elements' outer s, or in no orbital, as between the atoms. Most metals' empty p shells aren't projected on, so their neighbours' counts and shares take in part of that weight.", "The d shell of Y is wide enough to take in part of the neighbours' states, so its weight in the filled states and at the Fermi level can be too high."], "structure": {"cell": {"a": 5.414, "c": 5.647}, "sites": [["Y", "2d", "1/3", "2/3", 0.1564], ["Cu", "6i", 0.1787, 0.8213, 0.6593], ["Al", "1a", 0, 0, 0]], "relaxed_in": "r²SCAN", "starting_structure": "a calculated one from the Alexandria database"}, "values": {"filled_shells": {"Y 4d": {"electrons_per_atom": 2.3, "centre_eV": -2.46, "lower_mark_eV": -5.3, "upper_mark_eV": -0.3}, "Cu 3d": {"electrons_per_atom": 9.7, "centre_eV": -3.17, "lower_mark_eV": -4.1, "upper_mark_eV": -2.2}, "Al 3p": {"electrons_per_atom": 2.8, "centre_eV": -2.69, "lower_mark_eV": -5.5, "upper_mark_eV": -0.5}}, "states_at_the_fermi_level_per_eV_per_atom": 0.42, "mean_states_per_eV_per_atom_in_ranges_from_the_fermi_level": {"−1.5 to 0 eV": 0.47, "−0.3 to 0 eV": 0.48, "0 to 0.3 eV": 0.41, "0 to 1.5 eV": 0.52}, "shares_at_the_fermi_level_percent": {"Y 4d": 40, "Cu 3d": 15, "Al 3p": 12, "the rest": 33}, "states_at_the_fermi_level_per_eV_per_atom_of_its_element": {"Y 4d": 0.76, "Cu 3d": 0.094, "Al 3p": 0.47}}, "ground_state": {"method": "r²SCAN", "program": "our DFT code", "energy_above_hull_meV_per_atom": 60, "magnetic_order": "none"}, "notes_on_the_results": {"notes": ["Within 1.5 eV of the Fermi level the density of states, per eV and atom and averaged over about 0.1 eV, is highest (0.72) at +1.20 eV. Within 1.5 eV of the Fermi level it is lowest (0.31) at −0.65 eV."]}, "run_times": {"this_property": ["Our DFT code, r²SCAN single point with density of states (9 atoms, 448 k-points, 2,352-point k-mesh for the density of states): 15 s on 16 vCPUs (AMD EPYC)."]}}